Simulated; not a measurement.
{"formula": "MnPd4In3", "space_group": "P4/mmm", "property": "magnetocrystalline anisotropy and orbital moments", "method": {"name": "r²SCAN with spin–orbit coupling, by second variation with a local stand-in for r²SCAN's exchange–correlation kernel in the spins' response", "program": "dft", "known_error": "On 20 ferromagnetic metals in our tests, given their measured structures and orders, it had the measured easy direction for 15 and the anisotropy constant within a factor of two for 10, but another order can reverse its sign."}, "notes": ["Orbital moments are means over a site's atoms, within atomic spheres, in second variation, and positive where parallel to the atom's spin.", "The finest k-mesh has 2,048 points, with 83 empty bands and a smearing of 0.1 eV.", "The anisotropy is for 0 K, and includes the dipolar energy. We haven't tested the orbital moments against measurements.", "The remaining notes are on the crystal's structure and ground state.", "r²SCAN can give a metal moments that are too large, or that the real one lacks, and can choose the wrong order."], "caution": "The crystal's structure or ground state is in some doubt; see the notes after the results.", "structure": {"cell": {"a": 4.554, "c": 6.495}, "sites": [["Mn", "1a", 0, 0, 0], ["Pd", "4i", 0, 0.5, 0.2458], ["In", "1b", 0, 0, 0.5], ["In", "1c", 0.5, 0.5, 0], ["In", "1d", 0.5, 0.5, 0.5]], "relaxed_in": "r²SCAN", "starting_structure": "a calculated one from the Alexandria database"}, "values": {"anisotropy_constant_MJ_per_m3": -0.082, "anisotropy_energy_meV_per_magnetic_atom": -0.069, "easy_plane_at_right_angles_to": "c", "direction_is_clear_of_the_k_point_error": true, "field_that_turns_it_out_of_the_plane_T": 0.55, "spin_magnetisation_T": 0.37, "orbital_moments_μB": {"spins along c": {"Mn": 0.007, "Pd": 0.004}, "spins along a": {"Mn": 0.006, "Pd": 0.004}}}, "ground_state": {"method": "r²SCAN", "program": "dft", "energy_above_hull_meV_per_atom": 7, "magnetic_order": "ferromagnetic", "kind_of_order_is_decided_in_this_method": false}, "notes_on_the_results": {"notes": ["Spin–orbit coupling is added to the collinear state by second variation. In r²SCAN the spin moments within atomic spheres are Mn 4.26 μB.", "The spins lie in the plane at right angles to c. Along c they cost 0.069 meV per magnetic atom more, so K = −0.082 MJ/m³, to within about 0.016 from the k-points and their smearing.", "In meV per magnetic atom, the energy along a less that along c is made of −0.040 from spin–orbit coupling in second variation and −0.029 from the dipolar fields of every atom's moment (without a sample's shape). Half the change in each element's spin–orbit energy is Mn +0.004, Pd −0.019, In −0.024. That splits what two elements cause together equally between them, and would add up to the first part if second order were exact.", "As a magnet it has no easy axis, and so no magnetic hardness.", "The remaining notes are on the crystal's structure and ground state.", "The magnetic order is undecided, since the states that were compared may fill their orbitals differently."]}, "run_times": {"this_property": ["r²SCAN single point with force-theorem magnetic anisotropy (8 atoms, 256 k-points, spin-polarised): 73 s on 4 vCPUs (AMD EPYC).", "r²SCAN single point with force-theorem magnetic anisotropy (8 atoms, 256 k-points, 2,048-point k-mesh for the non-self-consistent bands, spin-polarised): 55 s on 16 vCPUs (AMD EPYC).", "pymatgen, Ewald sums of magnetic dipoles: 1 s on 4 vCPUs (AMD EPYC).", "Together these used 20 vCPU-minutes."]}}